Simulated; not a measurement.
{"formula": "Y2FeCu", "space_group": "Amm2", "property": "relaxed structure and formation energy", "method": {"name": "r²SCAN", "program": "dft", "known_error": "On magnetic metals in our tests, it missed measured formation enthalpies by 0.08 eV per atom and volumes by 2% on average. Its competing phases and elements may have used any of our builds. Put on one zero, their energies agreed within 0.13 meV per atom in nine of ten, but about one magnetic run in fifty ended in another state."}, "notes": ["A learned potential took the relaxation's first steps, and DFT finished it. No distortion of lower symmetry was looked for, except any that an order of spins or orbitals brings, so the crystal may be unstable against one.", "The hull is built from a list of measured and predicted phases of these elements, in the same method. Most of those were relaxed by a learned potential and then loosely by DFT, which in a few left the potential's cell as it was.", "In our tests the cohesive energies of 22 transition metals missed by 0.4 eV per atom on average, and a compound carries its elements' errors in proportion.", "The states at the Fermi level are averaged over about 0.1 eV.", "A label such as Y1 counts that element's sites, in the structure's order.", "The formation energy is relative to hcp Y (ferromagnetic in r²SCAN, unlike the real metal; the moments lower that metal by about 40 meV per Y atom), ferromagnetic bcc Fe and fcc Cu.", "r²SCAN puts the magnetic metals Cr, Fe and Co too low in energy beside many of their compounds, so one that has been made can seem unstable, most of all where that element is among its competing phases. In our tests, the formation energies of CoSb, Co₂P, Zr₂Co, HfCo₂, FeGe, FeSi and Cr₃Si lay about 0.1 to 0.2 eV per atom above measured ones, but those of Pt's alloys with Cr or Fe (CrPt₃, FePt, FePt₃ and Fe₃Pt) lay about as far below.", "r²SCAN can give a metal moments that are too large, or that the real one lacks, and can choose the wrong order."], "structure": {"cell": {"a": 4.082, "b": 4.006, "c": 10.684}, "sites": [["Y", "2a", 0, 0, 0], ["Y", "2b", 0.5, 0, 0.2887], ["Fe", "2a", 0, 0, 0.7072], ["Cu", "2b", 0.5, 0, 0.578]], "relaxed_in": "r²SCAN", "before_relaxation": {"source": "a calculated one from the Alexandria database", "space_group": "Amm2", "cell": {"a": 4.107, "b": 3.989, "c": 10.502}, "sites": [["Y", "2a", 0, 0, 0], ["Y", "2b", 0.5, 0, 0.2875], ["Fe", "2a", 0, 0, 0.7097], ["Cu", "2b", 0.5, 0, 0.579]]}}, "values": {"formation_energy_eV_per_atom": -0.019, "energy_above_hull_meV_per_atom": 107, "cohesive_energy_eV_per_atom": 4.22, "band_gap_eV": 0.0, "states_at_fermi_level_per_eV_per_atom": 0.68, "unenhanced_sommerfeld_coefficient_mJ_per_K2_per_mol_of_atoms": 1.6, "density_g_per_cm3": 5.65, "volume_Å3_per_atom": 21.84, "magnetic_order": "antiferromagnetic", "kind_of_order_is_decided_in_this_method": true, "net_moment_μB_per_formula_unit": 0.0, "dimensions_of_bonding": 3, "is_polar": true, "nearest_neighbours_Å": {"Fe–Cu": 2.46, "Y–Cu": 2.98, "Y–Fe": 2.99}, "neighbours": {"Y1": "4 Cu at 2.98 Å, 3 Fe (2 at 2.99 and 1 at 3.13 Å) and 6 Y (4 at 3.64 and 2 at 3.70 Å)", "Y2": "4 Fe at 2.99 Å, 3 Cu (2 at 3.01 and 1 at 3.09 Å) and 6 Y (4 at 3.64 and 2 at 3.70 Å)", "Fe": "2 Cu at 2.46 Å (112° apart) and 7 Y (6 at 2.99 and 1 at 3.13 Å)", "Cu": "2 Fe at 2.46 Å (112° apart) and 7 Y (4 at 2.98, 2 at 3.01 and 1 at 3.09 Å)"}, "lowest_mixture_of_other_formulas": [{"formula": "YCu", "space_group": "Pnma", "share_of_atoms": 0.5, "formation_energy_eV_per_atom": -0.242, "structure_is_from": "the Materials Project"}, {"formula": "Y6Fe23", "space_group": "Fm-3m", "share_of_atoms": 0.315, "formation_energy_eV_per_atom": -0.017, "structure_is_from": "the Materials Project"}, {"formula": "Y", "share_of_atoms": 0.185}], "energy_above_that_mixture_meV_per_atom": 107}, "notes_on_the_results": {"notes": ["Another structure of this formula, one built by analogy with a form of Y₂RuCu, in space group Fm-3m, lies 80 meV per atom above the crystal."]}, "run_times": {"relaxation_and_ground_state": ["The learned potential PET-OMat, first guess at the structure, which DFT may not use (4 atoms): 7 s on 4 vCPUs (Intel Xeon).", "r²SCAN single point, 9 runs: from 11 s (4 atoms, 480 k-points, light settings) to 55 s (8 atoms, 320 k-points, spin-polarised, light settings) on 4 vCPUs (Intel Xeon), summing to 4.5 min.", "r²SCAN single point, 3 runs (8 atoms, spin-polarised): from 13 s (486 k-points) to 18 s (240 k-points, light settings) on 16 vCPUs, summing to 47 s.", "r²SCAN relaxation, 3 runs (spin-polarised): from 12 s (8 atoms, 240 k-points, 5 steps) to 2.3 min (4 atoms, 2,352 k-points, 5 steps) on 16 vCPUs, summing to 2.7 min.", "r²SCAN single point (4 atoms, 480 k-points, spin-polarised, light settings): 64 s on 4 vCPUs (Intel Xeon).", "r²SCAN single point with band energies (8 atoms, 486 k-points, bands at 240 k-points, spin-polarised): 42 s on 16 vCPUs (Intel Xeon).", "Together these used 90 vCPU-minutes."]}}